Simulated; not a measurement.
{"formula": "LiCoPtS4", "space_group": "Imma", "property": "relaxed structure and formation energy", "method": {"name": "r²SCAN", "program": "dft", "known_error": "On compounds other than oxides and halides in our tests, it missed measured formation enthalpies by 0.06 eV per atom and volumes by 1.6% on average. Its competing phases and elements may have used any of our builds. Put on one zero, their energies agreed within 0.13 meV per atom in nine of ten, but about one magnetic run in fifty ended in another state."}, "notes": ["A learned potential took the relaxation's first steps, and DFT finished it. No distortion of lower symmetry was looked for, except any that an order of spins or orbitals brings, so the crystal may be unstable against one.", "The values with spin–orbit coupling rest on a further run, with no atom moved. All the others leave it out.", "The hull is built from a list of measured and predicted phases of these elements, in the same method. Most of those were relaxed by a learned potential and then loosely by DFT, which in a few left the potential's cell as it was.", "In our tests the cohesive energies of 22 transition metals missed by 0.4 eV per atom on average, and a compound carries its elements' errors in proportion.", "A label such as S1 counts that element's sites, in the structure's order.", "Our list of phases has no other structure of this formula, so none was compared."], "values": {"formation_energy_eV_per_atom": -0.723, "energy_above_hull_meV_per_atom": 0, "cohesive_energy_eV_per_atom": 4.12, "band_gap_eV": 1.1, "gap_is_direct": false, "least_direct_gap_eV": 1.22, "density_g_per_cm3": 5.38, "volume_Å3_per_atom": 17.15, "magnetic_order": "none", "formation_energy_with_spin_orbit_eV_per_atom": -0.725, "band_gap_with_spin_orbit_eV": 1.12, "least_direct_gap_with_spin_orbit_eV": 1.23, "dimensions_of_bonding": 3, "is_polar": false, "nearest_neighbours_Å": {"Co–S": 2.27, "Pt–S": 2.38, "Li–S": 2.39}, "neighbours": {"Li": "4 S (2 at 2.39 and 2 at 2.40 Å) [LiS₄ tetrahedron, angles 100 to 119°]", "Co": "6 S (2 at 2.27 and 4 at 2.28 Å) [CoS₆ octahedron, angles 83 to 97°]", "Pt": "6 S (4 at 2.38 and 2 at 2.39 Å) [PtS₆ octahedron, angles 80 to 100°]", "S1": "2 Co at 2.28 Å, 1 Li at 2.39 Å and 1 Pt at 2.39 Å", "S2": "1 Co at 2.27 Å, 2 Pt at 2.38 Å and 1 Li at 2.40 Å"}, "shortest_distances_of_other_pairs_Å": {"Co–Co": 3.41, "Co–Pt": 3.49, "Pt–Pt": 3.57}, "lowest_mixture_of_other_formulas": [{"formula": "LiCoS2", "space_group": "P-3m1", "share_of_atoms": 0.571, "formation_energy_eV_per_atom": -0.894, "structure_is_from": "the Materials Project"}, {"formula": "PtS2", "space_group": "P-3m1", "share_of_atoms": 0.429, "formation_energy_eV_per_atom": -0.45, "structure_is_from": "the Materials Project"}], "energy_above_that_mixture_meV_per_atom": -19}, "structure": {"cell": {"a": 6.82, "b": 7.138, "c": 9.866}, "sites": [["Li", "4e", 0, 0.25, 0.6359], ["Co", "4c", 0.25, 0.25, 0.25], ["Pt", "4a", 0, 0, 0], ["S", "8h", 0, 0.0382, 0.2412], ["S", "8i", 0.2299, 0.25, 0.0207]], "relaxed_in": "r²SCAN", "before_relaxation": {"source": "a guess, made by putting other elements into another crystal's structure, and relaxing or resizing it with learned potentials", "space_group": "Imma", "cell": {"a": 6.797, "b": 7.168, "c": 9.877}, "sites": [["Li", "4e", 0, 0.25, 0.6335], ["Co", "4c", 0.25, 0.25, 0.25], ["Pt", "4a", 0, 0, 0], ["S", "8h", 0, 0.038, 0.2417], ["S", "8i", 0.2301, 0.25, 0.0217]]}}, "notes_on_the_results": {"notes": ["Through its 4 S, Li shares corners with 6 Co and 6 Pt. Through its 6 S, Co shares edges with 2 Co and 4 Pt, and corners with 6 Li. Through its 6 S, Pt shares edges with 4 Co and 2 Pt, and corners with 6 Li.", "The formation energy is relative to bcc Li, ferromagnetic fcc Co (lower in r²SCAN than its usual form), fcc Pt and orthorhombic S₈.", "The relaxed crystal is itself among the listed phases, one built by analogy with a form of LiCoPtO₄.", "No lower state came from starting with parallel or opposed spins.", "The band gap is indirect, from a point near k = (0, 0.05, 0.52) to the zone-boundary point k = (0.5, 0.5, 0). The least direct gap lies at a point near k = (0.42, 0.51, 0). Here k is in the reciprocal axes of the conventional cell.", "At its size, the gap in r²SCAN is typically 20 to 40% too narrow, by our tests, and can be under half the real one."]}, "run_times": {"relaxation_and_ground_state": ["The learned potential PET-OMat, first guess at the structure, which DFT may not use (14 atoms): 8 s on 4 vCPUs (Intel Xeon).", "r²SCAN single point, 4 runs (14 atoms): from 6 s (3×3×3 k-mesh, light settings) to 17 s (192 k-points) on 4 vCPUs (Intel Xeon), summing to 43 s.", "r²SCAN single point, 6 runs (spin-polarised, light settings): from 5 s (14 atoms, 5×5×5 k-mesh) to 54 s (28 atoms, 64 k-points) on 16 vCPUs, summing to 2.5 min.", "r²SCAN relaxation (14 atoms, 48 k-points, 6 steps): 17 s on 4 vCPUs (Intel Xeon).", "r²SCAN single point with band energies, 4 runs (14 atoms, 48 k-points): from 9 s (bands at 11 k-points) to 20 s (bands at 52 k-points) on 4 vCPUs (Intel Xeon), summing to 58 s.", "r²SCAN+SOC single point with band energies (14 atoms, 3×3×3 k-mesh, bands at 12 k-points): 6 s on 16 vCPUs (Intel Xeon).", "Together these used 50 vCPU-minutes."]}}